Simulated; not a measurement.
{"formula": "NbSe3", "space_group": "P2_1/m", "property": "relaxed structure and formation energy", "method": {"name": "r²SCAN+rVV10", "program": "dft", "known_error": "On layered crystals in our tests, it missed measured formation enthalpies by 0.08 eV per atom and volumes by 1.9% on average. Its competing phases and elements may have used any of our builds. Put on one zero, their energies agreed within 0.13 meV per atom in nine of ten, but about one magnetic run in fifty ended in another state."}, "notes": ["The hull is built from a list of measured and predicted phases of these elements, in the same method. Most of those were relaxed by a learned potential and then loosely by DFT, which in a few left the potential's cell as it was.", "In our tests the cohesive energies of 22 transition metals missed by 0.4 eV per atom on average, and a compound carries its elements' errors in proportion.", "The states at the Fermi level are averaged over about 0.1 eV.", "A label such as Nb1 counts that element's sites, in the structure's order.", "The formation energy is relative to bcc Nb and trigonal Se."], "structure": {"cell": {"a": 10.087, "b": 3.495, "c": 15.586, "beta": 108.17}, "sites": [["Nb", "2e", 0.0351, 0.25, 0.3825], ["Nb", "2e", 0.3338, 0.25, 0.0389], ["Nb", "2e", 0.3886, 0.25, 0.7066], ["Se", "2e", 0.1235, 0.25, 0.5671], ["Se", "2e", 0.406, 0.25, 0.2241], ["Se", "2e", 0.4619, 0.25, 0.906], ["Se", "2e", 0.5807, 0.25, 0.4124], ["Se", "2e", 0.7551, 0.25, 0.586], ["Se", "2e", 0.7784, 0.25, 0.2518], ["Se", "2e", 0.8281, 0.25, 0.0754], ["Se", "2e", 0.8394, 0.25, 0.9254], ["Se", "2e", 0.934, 0.25, 0.7368]], "relaxed_in": "r²SCAN+rVV10", "before_relaxation": {"source": "a measured one from the Crystallography Open Database", "space_group": "P2_1/m", "cell": {"a": 10.009, "b": 3.48, "c": 15.497, "beta": 108.04}, "sites": [["Nb", "2e", 0.0347, 0.25, 0.3815], ["Nb", "2e", 0.3329, 0.25, 0.0387], ["Nb", "2e", 0.3897, 0.25, 0.7059], ["Se", "2e", 0.1244, 0.25, 0.5665], ["Se", "2e", 0.4029, 0.25, 0.2241], ["Se", "2e", 0.4613, 0.25, 0.9054], ["Se", "2e", 0.5775, 0.25, 0.4131], ["Se", "2e", 0.7533, 0.25, 0.5877], ["Se", "2e", 0.7785, 0.25, 0.2512], ["Se", "2e", 0.8312, 0.25, 0.0755], ["Se", "2e", 0.842, 0.25, 0.9246], ["Se", "2e", 0.9355, 0.25, 0.739]]}}, "values": {"formation_energy_eV_per_atom": -0.801, "energy_above_hull_meV_per_atom": 0, "cohesive_energy_eV_per_atom": 4.52, "band_gap_eV": 0.0, "states_at_fermi_level_per_eV_per_atom": 0.17, "unenhanced_sommerfeld_coefficient_mJ_per_K2_per_mol_of_atoms": 0.39, "density_g_per_cm3": 6.3, "volume_Å3_per_atom": 21.75, "magnetic_order": "none", "dimensions_of_bonding": 2, "is_polar": false, "nearest_neighbours_Å": {"Se–Se": 2.38, "Nb–Se": 2.63}, "neighbours": {"Nb1 and Nb2": "8 Se at 2.63 to 2.76 Å", "Nb3": "8 Se at 2.63 to 2.96 Å", "Se1 and Se3": "4 Nb at 2.63 to 2.96 Å", "Se2 and Se6": "3 Nb at 2.64 to 2.75 Å and 1 Se at 2.91 to 2.94 Å", "Se4 and Se5": "2 Nb at 2.63 to 2.67 Å and 2 Se at 2.48 to 2.91 Å", "Se7": "2 Se at 2.38 and 2.94 Å and 2 Nb at 2.66 Å", "Se8 and Se9": "1 Se at 2.38 to 2.48 Å and 2 Nb at 2.64 to 2.65 Å"}, "shortest_distances_of_other_pairs_Å": {"Nb–Nb": 3.49}, "lowest_mixture_of_other_formulas": [{"formula": "Nb2Se9", "space_group": "P-1", "share_of_atoms": 0.55, "formation_energy_eV_per_atom": -0.589, "structure_is_from": "the Materials Project"}, {"formula": "NbSe2", "space_group": "P6_3/mmc", "share_of_atoms": 0.45, "formation_energy_eV_per_atom": -1.009, "structure_is_from": "the Materials Project"}], "energy_above_that_mixture_meV_per_atom": -23}, "measured": ["Measured at 145 K: a = 10.009 Å, b = 3.480 Å, c = 15.497 Å and β = 108.04° (Hodeau et al., Journal of Physics C Solid State Physics, 1978; COD 1009037). The relaxed volume is 1.7% larger. In the measured cell, the relaxed fractional coordinates put every atom within 0.04 Å of its measured place.", "Measured: band gap 0 eV (a metal, no gap).", "Measured on NbSe3 (monoclinic, Pm): density 6.406 g/cm³.", "Measured: volume 21.30 Å³/atom (diffraction).", "Measured: volume 21.39 Å³/atom (diffraction).", "Measured: volume 21.24 Å³/atom (diffraction)."], "notes_on_the_results": {"notes": ["DFT reaches this structure both by itself and after a learned potential has taken the relaxation's first steps. No distortion of lower symmetry was looked for, except any that an order of spins or orbitals brings, so the crystal may be unstable against one.", "Through their 8 Se, Nb1 and Nb2 each share faces with 2 Nb, edges with 4 Nb, and a corner with 1 Nb. Through its 8 Se, Nb3 shares faces with 2 Nb, edges with 4 Nb, and corners with 2 Nb.", "The strongest bonds, judged by their lengths, form layers, and the shortest contact between those is Se–Se at 3.36 Å.", "Another structure of this formula, in space group P2_1/m too, lies 1 meV per atom above the crystal, which counts as a tie, and has nearly the same volume.", "No lower state came from starting with parallel spins."]}, "run_times": {"relaxation_and_ground_state": ["The learned potential PET-MAD, first guess at the structure, which DFT may not use (24 atoms): 16 s on 4 vCPUs (AMD EPYC).", "r²SCAN+rVV10 single point, 5 runs (24 atoms): from 8 s (60 k-points, light settings) to 16 s (60 k-points, spin-polarised, light settings) on 16 vCPUs (AMD EPYC), summing to 70 s.", "r²SCAN+rVV10 relaxation, 3 runs (24 atoms): from 50 s (72 k-points, 10 steps) to 5.0 min (168 k-points, 7 steps) on 16 vCPUs, summing to 6.7 min.", "r²SCAN+rVV10 single point with band energies (24 atoms, 84 k-points, bands at 168 k-points): 73 s on 16 vCPUs (AMD EPYC).", "Together these used 2.4 vCPU-hours."]}}